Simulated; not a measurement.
{"formula": "Pa2Ni3ZnGe4", "space_group": "P-4m2", "property": "core-level shift in X-ray photoemission", "of": {"line": "Ge 3d", "reference": "germanium, in space group 227"}, "method": {"name": "r²SCAN without spin–orbit coupling, with a core electron lifted to the Fermi level on one atom in a supercell of 40 atoms, and the valence electrons relaxed (ΔSCF). Our own script subtracts the reference crystal's result", "program": "VASP 6.6.1, with our DFT code and pydefect 0.10.1 for a charged supercell's images", "known_error": "In our tests on 43 lines of metals it missed the measured shifts by 0.3 eV on average, and Pd's and Pt's in intermetallics were about 0.6 too high."}, "notes": ["The f states of Pa are treated as ordinary bands, without spin–orbit coupling or a correction for their correlation. If they lie at the Fermi level, both the hole's screening and the energy, which is counted from there, are less sure than usual.", "The reference is counted from its valence band's top, so the shift is higher than it would be from its Fermi level, by up to its gap. The reference's hole is corrected for its periodic images, and that is subtracted with it.", "The sites of Ge are numbered as the structure lists them, and a value without a site is the mean over its atoms.", "A positive shift is a higher binding energy than the reference's. The initial-state part is from the level's depth in the ground state, and the screening part is positive where the hole is screened less well than in the reference. Satellites, vibrations and surfaces are left out.", "The level's depth is from the crystal's own cell, and the screening part from two runs of the supercell with the same settings, with the hole and without. There the hole's atom is a species of its own, and the others may have softer PAW files.", "The reference was calculated at its measured structure.", "The remaining notes are on the crystal's structure and ground state.", "Few compounds of Pa have been made, so a missing competing phase is likelier than usual.", "DFT can miss strong correlation in the 5f bands of protactinium, so the real states at the Fermi level may be quite different."], "values": {"binding_energy_from_the_fermi_level_eV": 28.79, "binding_energy_shift_eV": -0.57, "initial_state_part_eV": -0.29, "screening_part_eV": -0.28, "binding_energy_from_the_fermi_level_by_site_eV": {"Ge1": 28.9, "Ge2": 28.9, "Ge3": 28.67}, "binding_energy_shift_by_site_eV": {"Ge1": -0.46, "Ge2": -0.46, "Ge3": -0.69}, "initial_state_part_by_site_eV": {"Ge1": -0.14, "Ge2": -0.16, "Ge3": -0.44}, "screening_part_by_site_eV": {"Ge1": -0.32, "Ge2": -0.3, "Ge3": -0.25}, "counted_from": "the Fermi level", "reference_counted_from": "the valence band's top"}, "structure": {"cell": {"a": 4.126, "c": 9.498}, "sites": [["Pa", "2g", 0, 0.5, 0.2531], ["Ni", "1a", 0, 0, 0], ["Ni", "2g", 0, 0.5, 0.6192], ["Zn", "1b", 0.5, 0.5, 0], ["Ge", "1c", 0.5, 0.5, 0.5], ["Ge", "1d", 0, 0, 0.5], ["Ge", "2g", 0, 0.5, 0.8605]], "relaxed_in": "r²SCAN", "starting_structure": "a calculated one from the Alexandria database"}, "ground_state": {"method": "r²SCAN", "program": "our DFT code", "energy_above_hull_meV_per_atom": 16, "magnetic_order": "none"}, "run_times": {"this_property": ["Our DFT code, r²SCAN DFPT permittivity and Born charges with their ground state (2 atoms, 9×9×9 k-mesh, further k-points of its own for the field's response): 6 s on 4 vCPUs (AMD EPYC).", "pydefect, image-charge correction: 3 s on 4 vCPUs (AMD EPYC).", "Its runs, timed or not, include those on its reference."]}}